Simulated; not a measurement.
{"formula": "Ca2PtCu3Ge4", "space_group": "P-4m2", "property": "relaxed structure and formation energy", "method": {"name": "r²SCAN", "program": "dft", "known_error": "On alloys and other crystals with few anions or none in our tests, it missed measured formation enthalpies by 0.05 eV per atom and volumes by 1.5% on average. Its competing phases and elements may have used any of our builds. Put on one zero, their energies agreed within 0.13 meV per atom in nine of ten, but about one magnetic run in fifty ended in another state."}, "notes": ["A learned potential took the relaxation's first steps, and DFT finished it. No distortion of lower symmetry was looked for, except any that an order of spins or orbitals brings, so the crystal may be unstable against one.", "The values with spin–orbit coupling rest on a further run, with no atom moved. All the others leave it out.", "The hull is built from a list of measured and predicted phases of these elements, in the same method. Most of those were relaxed by a learned potential and then loosely by DFT, which in a few left the potential's cell as it was.", "In our tests the cohesive energies of 22 transition metals missed by 0.4 eV per atom on average, and a compound carries its elements' errors in proportion.", "The states at the Fermi level are averaged over about 0.1 eV.", "A label such as Cu1 counts that element's sites, in the structure's order.", "The formation energy is relative to fcc Ca, fcc Pt, fcc Cu and diamond Ge.", "Our list of phases has no other structure of this formula, so none was compared."], "structure": {"cell": {"a": 4.188, "c": 10.069}, "sites": [["Ca", "2g", 0, 0.5, 0.25], ["Pt", "1a", 0, 0, 0], ["Cu", "1b", 0.5, 0.5, 0], ["Cu", "2g", 0, 0.5, 0.6302], ["Ge", "1c", 0.5, 0.5, 0.5], ["Ge", "1d", 0, 0, 0.5], ["Ge", "2g", 0, 0.5, 0.867]], "relaxed_in": "r²SCAN", "before_relaxation": {"source": "a calculated one from the Alexandria database", "space_group": "P-4m2", "cell": {"a": 4.24, "c": 10.129}, "sites": [["Ca", "2g", 0, 0.5, 0.2483], ["Pt", "1a", 0, 0, 0], ["Cu", "1b", 0.5, 0.5, 0], ["Cu", "2g", 0, 0.5, 0.63], ["Ge", "1c", 0.5, 0.5, 0.5], ["Ge", "1d", 0, 0, 0.5], ["Ge", "2g", 0, 0.5, 0.8671]]}}, "values": {"formation_energy_eV_per_atom": -0.476, "energy_above_hull_meV_per_atom": 46, "cohesive_energy_eV_per_atom": 4.18, "band_gap_eV": 0.0, "states_at_fermi_level_per_eV_per_atom": 0.41, "unenhanced_sommerfeld_coefficient_mJ_per_K2_per_mol_of_atoms": 0.96, "density_g_per_cm3": 7.11, "volume_Å3_per_atom": 17.66, "magnetic_order": "none", "formation_energy_with_spin_orbit_eV_per_atom": -0.472, "band_gap_with_spin_orbit_eV": 0.0, "states_at_fermi_level_with_spin_orbit_per_eV_per_atom": 0.41, "dimensions_of_bonding": 3, "is_polar": false, "nearest_neighbours_Å": {"Cu–Ge": 2.38, "Pt–Ge": 2.49, "Ca–Ge": 3.19}, "neighbours": {"Ca": "8 Ge (4 at 3.19 and 4 at 3.27 Å), 6 Cu (4 at 3.20 and 2 at 3.27 Å) and 2 Pt at 3.27 Å [1 more Ge at 3.86 Å]", "Pt": "4 Ge at 2.49 Å, 4 Cu at 2.96 Å and 4 Ca at 3.27 Å", "Cu1": "4 Ge at 2.49 Å, 4 Pt at 2.96 Å and 4 Ca at 3.27 Å", "Cu2": "5 Ge (1 at 2.38 and 4 at 2.47 Å) and 4 Ca at 3.20 Å", "Ge1 and Ge2": "4 Cu at 2.47 Å, 4 Ge at 2.96 Å and 4 Ca at 3.27 Å [distorted cuboctahedron]", "Ge3": "3 Cu (1 at 2.38 and 2 at 2.49 Å), 2 Pt at 2.49 Å and 4 Ca at 3.19 Å"}, "shortest_distances_of_other_pairs_Å": {"Cu–Cu": 3.96}, "lowest_mixture_of_other_formulas": [{"formula": "CaCu2Ge2", "space_group": "I4/mmm", "share_of_atoms": 0.75, "formation_energy_eV_per_atom": -0.414, "structure_is_from": "the Materials Project"}, {"formula": "CaPt2Ge2", "space_group": "P2_1/c", "share_of_atoms": 0.25, "formation_energy_eV_per_atom": -0.848, "structure_is_from": "OQMD"}], "energy_above_that_mixture_meV_per_atom": 46}, "notes_on_the_results": {"notes": ["No lower state came from starting with parallel spins."]}, "run_times": {"relaxation_and_ground_state": ["The learned potential PET-MAD, first guess at the structure, which DFT may not use (10 atoms): 9 s on 4 vCPUs (AMD EPYC).", "r²SCAN single point, 5 runs (10 atoms): from 9 s (196 k-points, light settings) to 23 s (486 k-points) on 4 vCPUs (AMD EPYC), summing to 79 s.", "r²SCAN relaxation, 2 runs (10 atoms, 5 steps): 13 s (256 k-points) and 15 s (486 k-points) on 16 vCPUs (AMD EPYC).", "r²SCAN single point with band energies (10 atoms, 256 k-points, bands at 126 k-points): 13 s on 16 vCPUs (AMD EPYC).", "r²SCAN single point with density of states (10 atoms, 147 k-points, 1,176-point k-mesh for the density of states): 29 s on 4 vCPUs (AMD EPYC).", "r²SCAN+SOC single point with density of states (10 atoms, 147 k-points, 1,176-point k-mesh for the density of states): 42 s on 16 vCPUs (AMD EPYC).", "Together these used 30 vCPU-minutes."]}}